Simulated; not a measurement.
{"formula": "Y6Au5Zn", "space_group": "Cmmm", "property": "Bader charges", "method": {"name": "r²SCAN, with Bader's analysis of the density", "program": "our DFT code", "known_error": "In our tests on over 100 crystals, our DFT code's and VASP's mean charges of an element differed by 0.01 e in the median, and by about 0.3 e at most, in perchlorates, where our DFT code's match a calculation with all the electrons."}, "notes": ["Sites are numbered by element in the order of the structure's list, and are given only where an element's atoms differ by 0.05 e or more.", "A Bader charge is not an oxidation state: in a salt it's usually smaller, and in an alloy it also counts how the atoms share the space.", "Our own script averages the atoms' charges, and gives any maximum of the density on a bond between two like atoms of a non-metal or metalloid to those atoms.", "Electrons between the atoms, as in an electride, count as an atom's unless the density has a maximum there.", "The values leave out spin–orbit coupling."], "values": {"mean_charges_e": {"Y": 1.7, "Au": -1.83, "Zn": -1.04}, "charges_of_unlike_sites_e": {"Au1": -1.88, "Au2": -1.72, "Au3": -1.91}, "mean_basin_volumes_Å3": {"Y": 15.9, "Au": 31.2, "Zn": 24.4}}, "structure": {"cell": {"a": 5.053, "b": 15.28, "c": 7.149}, "sites": [["Y", "4k", 0, 0, 0.2457], ["Y", "8n", 0, 0.3324, 0.2512], ["Au", "2b", 0.5, 0, 0], ["Au", "4i", 0, 0.1703, 0], ["Au", "4j", 0, 0.1541, 0.5], ["Zn", "2c", 0.5, 0, 0.5]], "relaxed_in": "r²SCAN", "starting_structure": "a calculated one from the Alexandria database"}, "ground_state": {"method": "r²SCAN", "program": "our DFT code", "energy_above_hull_meV_per_atom": 30, "magnetic_order": "none"}, "run_times": {"this_property": ["Our DFT code, r²SCAN single point with Bader charges (12 atoms, 320 k-points): 9 s on 16 vCPUs (AMD EPYC)."]}}